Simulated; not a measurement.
{"formula": "YNi2RuB", "space_group": "P4/mmm", "property": "plasma frequency and Fermi velocity", "method": {"name": "r²SCAN", "program": "The DFT code and BoltzTraP2 26.3.1", "known_error": "In our tests on 28 metals, its plasma frequencies missed the measured ones by 13% in the median and were mostly too high, most of all in the magnets Fe and FeSn, at 1.7 and 2.6 times the measured."}, "notes": ["BoltzTraP2 interpolated the bands from 292 irreducible k-points. The sums over the Fermi surface are at 300 K, without spin–orbit coupling. The plasma frequency is Drude's, unscreened. All electrons are taken to have one mean free path λ, which isn't calculated. Correlations that make electrons heavier are left out."], "values": {"plasma_frequency_eV": 2.15, "rms_fermi_velocity_1e5_m_per_s": 3.65, "resistivity_times_mean_free_path_1e-16_ohm_m2": 47.5, "lowest_plasma_frequency_eV": 1.86, "highest_plasma_frequency_eV": 2.63, "resistivity_times_mean_free_path_along_best_axis_1e-16_ohm_m2": 33.7, "resistivity_times_mean_free_path_along_worst_axis_1e-16_ohm_m2": 59.7}, "structure": {"cell": {"a": 3.994, "c": 4.137}, "sites": [["Y", "1a", 0, 0, 0], ["Ni", "2e", 0, 0.5, 0.5], ["Ru", "1c", 0.5, 0.5, 0], ["B", "1d", 0.5, 0.5, 0.5]], "relaxed_in": "r²SCAN", "starting_structure": "a calculated one from the Alexandria database"}, "ground_state": {"method": "r²SCAN", "program": "dft", "energy_above_hull_meV_per_atom": 28, "magnetic_order": "none"}, "notes_on_the_results": {"notes": ["The plasma frequency is 1.86 eV in the ab plane and 2.63 along c, with a root mean square of 2.15. On their own k-mesh, these sums have 0.18 states per eV and atom at the Fermi level.", "The resistivity times λ is 59.7 × 10⁻¹⁶ Ω m² in the ab plane and 33.7 along c, with a harmonic mean of 47.5."]}, "run_times": {"this_property": ["r²SCAN single point with band energies, 3 runs (5 atoms, 640 k-points): from 11 s (bands at 115 k-points) to 15 s (bands at 320 k-points) on 4 vCPUs (AMD EPYC), summing to 39 s.", "BoltzTraP2, band interpolation and Boltzmann transport, 2 runs (5 atoms, 4 bands): 3 s (115 irreducible k-points) and 4 s (292 irreducible k-points) on 4 vCPUs (AMD EPYC).", "Together these used 3.1 vCPU-minutes."]}}